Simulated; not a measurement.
{"conductor": "RuAl (CsCl type)", "space_group": "Pm-3m (221)", "shape": "a free-standing (110) film", "atoms_in_the_bare_cut's_repeat": "Al3Ru3", "cover_on_the_upper_face": "N", "nominal_thickness_nm_at_r²SCAN's_lattice": 0.63, "series": ["The (110) films of RuAl (CsCl type), with N on the upper face", "Covers on the 0.63 nm (110) film of RuAl (CsCl type)"], "about": "The ballistic conductance counts the channels that are open along the current, with the atoms at rest. It's the most that this perfect periodic structure could pass, with ideal contacts, and isn't a resistivity: a real line conducts far less once it's longer than a mean free path, and roughness can scatter its surface's states most.", "method": "Plane-wave PAW DFT in VASP, in r²SCAN, PBEsol and RPBE, at 450 eV, with the datasets N, Al and Ru_pv, about 13 Å of vacuum and no dipole correction. The structure is r²SCAN's, and in PBEsol and RPBE it's scaled evenly to that method's own bulk volume, without being relaxed again. The self-consistent run, which gives the work function, has a Gaussian smearing of 0.06 eV, and k-points that span 60 Å or more. In its fixed potential we took the bands and their slopes at 1328 k-points in r²SCAN, on a mesh that is 3 times as fine near the Fermi level. Our own script then continued each level linearly across its cell of that mesh, found the chemical potential at 300 K, and averaged the number of open channels over the electrons' energies. The bulk's values are calculated likewise, along the same direction. The nominal thickness is that of a layer that holds the conductor's atoms at the bulk's mean volume for an atom. The adsorption energy is over the bare film and half of a molecule of N2, at 0 K and with no zero-point energy, so a negative one binds. 1 fΩ m² is 10⁻¹⁵ Ω m², and one quantum is 77.5 µS.", "structure_found_by": "It's a flat cut through the crystal. It keeps r²SCAN's bulk lattice along its plane, in the shortest repeat. PBEsol relaxed all its atoms, both as cut and from a shaken start with no symmetry. The shaken one ended no lower, to within 4 meV, so r²SCAN then relaxed the other. Longer repeats and other packings weren't searched, so it needn't be the lowest form, and a real film might reconstruct or break up. One N atom in each repeat was then set on the upper face at 6 places in turn, and the whole film was shaken and relaxed in PBEsol. Those ended up to 0.99 eV apart, and r²SCAN relaxed the lowest, in any symmetry that it nearly had and that cost it no energy. Other coverages, other orders and starts beneath the face weren't tried. The cover has one atom in each repeat of the bare film, or 7.9 per nm². It's perfectly ordered, so it changes the bands but scatters nothing. Its atoms lie 3.0 Å apart, in rows that are 4.2 Å apart and run at 0° to [001] and 90° to [1-10]. r²SCAN's relaxation has 0.1 eV of smearing, and k-points that span 40 Å or more. With those it also tried a start with parallel moments and one with mixed signs. No moment of 0.1 μB stayed that lowers the cell by 3 meV, so the final runs start with no spin.", "tests": "Our sums gave free electrons' exact conductance within 1% in one, two and three dimensions, but they can miscount at a node or a small gap, usually upwards, unless the mesh there is very fine. Several metals' bulk conductances are within about 1% of those that a second code, our DFT code, gave by another method, and CoSi's and CuAl2's within 3%. A finer mesh moved most tested bulks' by at most about 1%. In seven films, of Cu, Ru, Mo, NiAl, MoP, CoSi and NbAs, a cutoff of 600 eV, 5 Å more vacuum, denser k-points or a finer mesh for the bands moved r²SCAN's conductance by at most 1.1%, its excess energy by 0.4% and its work function by 0.03 eV (0.7%). ", "lab_check": "The conductance hasn't been checked against measurements. The work functions missed our check, on 24 clean faces of ten elements, in films of 1.5 nm or more, against Derry, Kern and Worth's recommended values (as arXiv:1902.07811 quotes them). On average r²SCAN's were 0.28 eV (5.9%) off, PBEsol's 0.20 eV (4.2%) and RPBE's 0.41 eV (8.7%), mostly too low, where our mark was 5%. Their changes between faces were 38 to 43% off, against a mark of 35%, though about 89% had the right sign.", "results": {"r²SCAN": {"ballistic_conductance_along": {"[001]": {"in_quanta_of_2e2_over_h_per_nm_of_width": 6.08, "per_area_of_the_cross_section_per_fOhm_m2": 0.745, "the_bulk's_per_fOhm_m2": 1.27, "over_the_bulk's": 0.588, "over_the_bare_film's": 0.73, "quanta_with_the_chemical_potential_shifted_by_eV": {"-0.2": 7.91, "-0.1": 8.14, "+0.1": 4.63, "+0.2": 5.44}, "conductivity_over_the_bulk's_if_all_states_had_one_lifetime": 0.387}, "[1-10]": {"in_quanta_of_2e2_over_h_per_nm_of_width": 3.26, "per_area_of_the_cross_section_per_fOhm_m2": 0.399, "the_bulk's_per_fOhm_m2": 1.36, "over_the_bulk's": 0.293, "over_the_bare_film's": 0.47, "quanta_with_the_chemical_potential_shifted_by_eV": {"-0.2": 4.02, "-0.1": 3.89, "+0.1": 2.93, "+0.2": 3.35}, "conductivity_over_the_bulk's_if_all_states_had_one_lifetime": 0.16}}, "density_of_states_at_the_chemical_potential_per_eV_and_atom_of_the_conductor": 0.566, "the_bulk's_density_of_states": 0.773, "mean_of_the_two_faces'_work_functions_eV": 5.27, "adsorption_energy_eV_per_atom": -0.15}, "PBEsol": {"lengths_scaled_by": 0.9978, "ballistic_conductance_along": {"[001]": {"in_quanta_of_2e2_over_h_per_nm_of_width": 6.67, "per_area_of_the_cross_section_per_fOhm_m2": 0.818, "the_bulk's_per_fOhm_m2": 1.28, "over_the_bulk's": 0.639, "over_the_bare_film's": 0.758, "quanta_with_the_chemical_potential_shifted_by_eV": {"-0.2": 8.37, "-0.1": 8.74, "+0.1": 5.12, "+0.2": 5.68}, "conductivity_over_the_bulk's_if_all_states_had_one_lifetime": 0.377}, "[1-10]": {"in_quanta_of_2e2_over_h_per_nm_of_width": 3.48, "per_area_of_the_cross_section_per_fOhm_m2": 0.426, "the_bulk's_per_fOhm_m2": 1.37, "over_the_bulk's": 0.311, "over_the_bare_film's": 0.47, "quanta_with_the_chemical_potential_shifted_by_eV": {"-0.2": 4.15, "-0.1": 4.02, "+0.1": 3.16, "+0.2": 3.59}, "conductivity_over_the_bulk's_if_all_states_had_one_lifetime": 0.139}}, "density_of_states_at_the_chemical_potential_per_eV_and_atom_of_the_conductor": 0.709, "the_bulk's_density_of_states": 0.794, "mean_of_the_two_faces'_work_functions_eV": 5.27, "adsorption_energy_eV_per_atom": -0.29}, "RPBE": {"lengths_scaled_by": 1.0125, "ballistic_conductance_along": {"[001]": {"in_quanta_of_2e2_over_h_per_nm_of_width": 6.31, "per_area_of_the_cross_section_per_fOhm_m2": 0.763, "the_bulk's_per_fOhm_m2": 1.24, "over_the_bulk's": 0.615, "over_the_bare_film's": 0.733, "quanta_with_the_chemical_potential_shifted_by_eV": {"-0.2": 8.52, "-0.1": 8.36, "+0.1": 4.75, "+0.2": 5.35}, "conductivity_over_the_bulk's_if_all_states_had_one_lifetime": 0.369}, "[1-10]": {"in_quanta_of_2e2_over_h_per_nm_of_width": 3.38, "per_area_of_the_cross_section_per_fOhm_m2": 0.409, "the_bulk's_per_fOhm_m2": 1.33, "over_the_bulk's": 0.308, "over_the_bare_film's": 0.471, "quanta_with_the_chemical_potential_shifted_by_eV": {"-0.2": 4.09, "-0.1": 3.92, "+0.1": 3.08, "+0.2": 3.59}, "conductivity_over_the_bulk's_if_all_states_had_one_lifetime": 0.143}}, "density_of_states_at_the_chemical_potential_per_eV_and_atom_of_the_conductor": 0.722, "the_bulk's_density_of_states": 0.855, "mean_of_the_two_faces'_work_functions_eV": 5.07, "adsorption_energy_eV_per_atom": 0.19}}, "agreement_on_the_conductance_per_area": {"[001]": {"range_across_methods_as_percent_of_their_mean": 9, "it_is": "below the bulk's in every method"}, "[1-10]": {"range_across_methods_as_percent_of_their_mean": 7, "it_is": "below the bulk's in every method"}}, "inside_the_film": {"about": "In r²SCAN. The shares of the conductance along [001] weigh each state by its projections on the atoms' spheres, which favour d orbitals.", "layers": 3, "spacings_of_the_top_layers_in_the_bulk_and_here_A": [[2.109, 2.147], [2.109, 2.068]], "the_cover": {"atoms_per_nm2": 7.9, "height_over_the_conductor's_highest_atom_A": 1.01, "bonds_within_1.25_times_its_shortest_A": {"Al": [1.88], "Ru": [1.93, 1.93]}, "percent_of_the_conductance": 10.4}, "percent_of_the_conductance_by_layer_from_the_top": [["AlRu", 25.4], ["AlRu", 26.6], ["AlRu", 37.6]]}, "structure_in_r²SCAN": {"repeat_A": [[2.983, 0.0, 0.0], [0.0, 4.2186, 0.0]], "currents'_directions": {"[001]": [1.0, 0.0, 0.0], "[1-10]": [0.0, 1.0, 0.0]}, "atoms_A": [["Al", 1.496, 1.938, 7.604], ["Ru", 0.005, -0.166, 7.558], ["Al", 1.496, -0.176, 9.564], ["Ru", 0.005, 1.936, 9.733], ["Al", 1.496, 1.832, 11.733], ["Ru", 0.005, -0.202, 11.859], ["N", 1.496, 3.325, 12.871]]}, "run_times": ["r²SCAN relaxation of a bulk crystal, in VASP (2 atoms): 20 s on 16 vCPUs (AMD EPYC).", "r²SCAN bands of a bulk crystal, in VASP (2 atoms): 431 s on 16 vCPUs (Intel Xeon).", "PBEsol relaxation of a bulk crystal, in VASP, 2 runs (2 atoms): 6 to 12 s each on 16 vCPUs (AMD EPYC, Intel Xeon).", "PBEsol bands of a bulk crystal, in VASP (2 atoms): 132 s on 16 vCPUs (Intel Xeon).", "RPBE relaxation of a bulk crystal, in VASP, 2 runs (2 atoms): 7 to 16 s each on 16 vCPUs (AMD EPYC).", "RPBE bands of a bulk crystal, in VASP (2 atoms): 176 s on 16 vCPUs (Intel Xeon).", "PBEsol relaxation of a film, in VASP, 9 runs (6 to 7 atoms): 29 to 657 s each on 16 vCPUs (AMD EPYC, Intel Xeon).", "r²SCAN relaxation of a film, in VASP, 2 runs (6 to 7 atoms): 304 to 560 s each on 16 vCPUs (AMD EPYC).", "r²SCAN single point of a film, in VASP, 5 runs (6 to 7 atoms): 250 to 394 s each on 16 vCPUs (AMD EPYC).", "r²SCAN bands of a film, in VASP, 2 runs (6 to 7 atoms): 2,897 to 3,534 s each on 16 vCPUs (AMD EPYC).", "r²SCAN single point of a bulk crystal, in VASP (2 atoms): 220 s on 16 vCPUs (AMD EPYC).", "PBEsol bands of a film, in VASP, 2 runs (6 to 7 atoms): 1,312 to 1,667 s each on 16 vCPUs (AMD EPYC, Intel Xeon).", "PBEsol single point of a bulk crystal, in VASP (2 atoms): 42 s on 16 vCPUs (AMD EPYC).", "RPBE bands of a film, in VASP, 2 runs (6 to 7 atoms): 1,007 to 1,231 s each on 16 vCPUs (AMD EPYC).", "RPBE single point of a bulk crystal, in VASP (2 atoms): 80 s on 16 vCPUs (AMD EPYC).", "r²SCAN relaxation of a molecule, in VASP, 2 runs (2 atoms): 21 to 35 s each on 16 vCPUs (AMD EPYC).", "r²SCAN single point of a molecule, in VASP (2 atoms): 20 s on 16 vCPUs (AMD EPYC).", "PBEsol single point of a film, in VASP (6 atoms): 82 s on 16 vCPUs (Intel Xeon).", "PBEsol relaxation of a molecule, in VASP, 2 runs (2 atoms): 8 to 25 s each on 16 vCPUs (AMD EPYC, Intel Xeon).", "PBEsol single point of a molecule, in VASP (2 atoms): 11 s on 16 vCPUs (AMD EPYC).", "RPBE single point of a film, in VASP (6 atoms): 88 s on 16 vCPUs (Intel Xeon).", "RPBE relaxation of a molecule, in VASP, 2 runs (2 atoms): 7 to 18 s each on 16 vCPUs (AMD EPYC, Intel Xeon).", "RPBE single point of a molecule, in VASP (2 atoms): 19 s on 16 vCPUs (AMD EPYC)."]}